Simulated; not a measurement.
{"formula": "BaMn2P2", "space_group": "I4/mmm", "property": "relaxed structure and ground state", "method": {"name": "PBE+D3", "program": "dft", "in_general": "The crystal is relaxed with density functional theory in a plane-wave PAW code, using PBE+D3, with spin. That is PBE, a GGA functional, with the D3(BJ) correction for dispersion forces. DFT starts from a learned potential's guess (PET-MAD or PET-OMat) where that lies near the starting structure, and from the starting structure too where the guess goes far. A few collinear magnetic orders are tried wherever a moment survives, and the relaxation keeps the starting symmetry unless such an order lowers it. All this is at 0 K, for perfectly ordered crystals, without zero-point energy, spin–orbit coupling or a Hubbard U."}, "structure": {"cell": {"a": 3.758, "c": 12.659}, "sites": [["Ba", "2a", 0, 0, 0], ["Mn", "4d", 0, 0.5, 0.25], ["P", "4e", 0, 0, 0.3493]], "relaxed_in": "PBE+D3", "starting_structure": "a measured one from the Crystallography Open Database", "before_relaxation": {"space_group": "I4/mmm", "cell": {"a": 4.037, "c": 13.061}, "sites": [["Ba", "2a", 0, 0, 0], ["Mn", "4d", 0, 0.5, 0.25], ["P", "4e", 0, 0, 0.357]]}}, "values": {"volume_Å3_per_atom": 17.87, "density_g_per_cm3": 5.74, "formation_energy_eV_per_atom": -0.85, "band_gap_eV": 0.0, "magnetic_order": "ferromagnetic", "net_spin_moment_μB_per_formula_unit": 2.85, "largest_atomic_spin_moment_μB": 1.44}, "measured": ["The calculation began from the structure of COD 7221162 (Zeitschrift fuer Naturforschung, Teil B. Anorganische Chemie, Organische Chemie (33,1978-41,1986) 35 141 1980)."], "notes_on_the_results": {"notes": ["Relaxed BaMn₂P₂: space group I4/mmm, 5 atoms in the primitive cell, 17.87 Å³ per atom, 5.74 g/cm³", "Neighbours: Ba has 8 P at 3.27 Å [BaP₈ cube]. Mn has 4 P at 2.26 Å and 4 Mn at 2.66 Å [MnP₄ tetrahedron]. P has 4 Mn at 2.26 Å and 4 Ba at 3.27 Å. The shortest Ba–Mn distance is 3.68 Å and Ba–Ba 3.76 Å.", "Formation energy: −0.850 eV per atom, from bcc Ba (space group Im-3m), antiferromagnetic γ-Mn (space group I4/mmm, not its usual form) and black P (space group Cmce; measured enthalpies usually start from red P or else from white P, which lies higher).", "Magnetism: ferromagnetic, with a net moment of 2.85 μB per formula unit (μ₀M = 0.372 T). The moments within atomic spheres, whose radii are about 0.4 of each atom's shortest bond and so grow with it, are Ba −0.04, Mn 1.44, P −0.06 μB.", "This is the lowest state found from 20 collinear starts. On the structure relaxed from parallel spins, rougher runs with fewer k-points give the states these energies in meV per Mn, by the share of Mn–Mn pairs that are opposed: parallel, 0; none at 2.66 Å and all at 6.33 Å, +12.6; 1/4 at 2.66 Å and none at 6.33 Å, +41; half at 2.66 Å and half at 6.33 Å, +46; all at 2.66 Å and all at 6.33 Å (2.0 μB on Mn), +97. With the full k-points, and relaxed only where that promised a gain, the best other state lies 11.6 meV per Mn higher. The list leaves out further states, from +51 up.", "Band gap (PBE+D3): none, so it is a metal. The density of states at the Fermi level, averaged over about 0.1 eV, is 0.53 per eV per atom. Its spin polarisation is 34%, in favour of the minority spin."]}, "run_times": {"this_calculation": ["The learned potential PET-OMat, first guess at the structure, which DFT may not use (5 atoms): 7 s on 4 vCPUs (AMD EPYC).", "PBE+D3 single point, 27 runs: from 3 s (5 atoms, 400 k-points, light settings) to 11 s (5 atoms, 972 k-points, spin-polarised) on 4 vCPUs (AMD EPYC), summing to 2.4 min.", "PBE+D3 single point, 3 runs (spin-polarised, light settings): from 11 s (10 atoms, 288 k-points) to 28 s (20 atoms, 128 k-points) on 16 vCPUs, summing to 54 s.", "PBE+D3 relaxation, 5 runs (5 atoms, spin-polarised): from 7 s (200 k-points, 6 steps) to 12 s (400 k-points, 6 steps) on 4 vCPUs (AMD EPYC), summing to 47 s.", "PBE+D3 single point with band energies (5 atoms, 1,024 k-points, bands at 223 k-points, spin-polarised): 13 s on 4 vCPUs (AMD EPYC).", "s-dftd3, D3 dispersion energies at several volumes (5 atoms): 1 s on 4 vCPUs (AMD EPYC).", "Together these used 29 vCPU-minutes."]}}